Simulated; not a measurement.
{"fragment": "Cl2", "formula": "Cl2", "face": "RuAl(110)", "about": "Part of a network of reactions for the thermal atomic layer deposition of RuAl on itself. The slab was cut from the crystal at rev-vdW-DF2's lattice (a = 2.993 Å), and is 6.3 Å thick, with its lowest 50% of atoms held and Al and Ru outermost. In rev-vdW-DF2 its surface energy is 42% above that of the lowest face that was tried, (100), at chemical potentials midway between those of the film's equilibria with its two neighbouring solids. In rev-vdW-DF2's tests of this slab with Cl, CO and an adatom, a finer k-mesh than the energies' moved an energy of adsorption by up to 0.007 eV (0.4%), a wider cell (where the site was the same) by 0.01 eV (0.6%), and more held layers by 0.05 eV (2.7%), where the percentages are of those energies' mean size. The clean slab has no moment in rev-vdW-DF2, but r²SCAN+rVV10 has a magnetic state that is 1 meV an atom lower, which isn't used.", "method": "Plane-wave PAW DFT. rev-vdW-DF2 made the structures and vibrations, from starts that learned potentials proposed, and r²SCAN+rVV10, optB88-vdW and RPBE are single points on those structures. optB88-vdW is close kin to rev-vdW-DF2, so their agreement shows little, and RPBE has no dispersion, so it binds large fragments too weakly. A star marks what is adsorbed. Each fragment is alone in its cell on a clean face, where a film that grows is crowded and rough. Energies are electronic, with no zero-point energy unless they say so. The slab is Al32Ru32, with its lowest 32 atoms held, in a cell of 1.01 nm² by 22.5 Å, with a dipole correction. Its k-mesh is 2×2 shifted for structures and 3×3 for energies, which are extrapolated from a Gaussian smearing of 0.2 eV. Each energy had a search for lower electronic states. rev-vdW-DF2's also tested for a magnet, and the other methods have spin only where it found one. Free molecules and solids were relaxed in rev-vdW-DF2 too, in cells and meshes of their own, and each method has one cutoff for them and the slab. Atoms count as bonded within 1.22 times the sum of their covalent radii plus 0.1 Å, and hollows of different stacking aren't told apart. Wavenumbers are with the slab held still, so by the reduced mass the stretch of a bond to one of its atoms is too low, by up to about half where that atom is much the lighter.", "search": "The learned potential PET-MAD relaxed 40 starts, which were made by docking it at random sites. Another learned potential relaxed 48 more starts. DFT relaxed 2 of the proposed structures.", "known_errors": ["Against 9 binding energies of H, O and small molecules on Ru, Rh and Ir, derived from measurements, the mean absolute error was 0.33 eV (29% of the mean size) in rev-vdW-DF2, 0.49 (43%) in r²SCAN+rVV10, 0.33 (29%) in optB88-vdW and 0.29 (25%) in RPBE. In rev-vdW-DF2, all of them were too strong. RPBE's error is mostly that of NH₃ and two alkanes, which it binds too weakly or not at all. In rev-vdW-DF2, 7 differences between them of over 0.2 eV (0.61 on average) were 25% off, and 100% had the right sign. So rev-vdW-DF2 missed our pass mark (0.2 eV and 25%, with differences under 50% off and 85% right in sign). Trends between faces are barely tested. No measured case had a halogen, a precursor or a large ligand, or was on Mo or a compound.", "A random 75 early fragments were searched again, about three times as hard and from another seed. In rev-vdW-DF2 that found a state over 0.1 eV lower (3% of a mean formation energy) in 6 of them, by at most 0.8 eV. The larger ones among them had had about 50 to 65 starts on PET-MAD, where later ones have 112."], "first_starts_that_became_something_else_on_PET-MAD": {"2 Cl*": 40}, "outcome": "No minimum was found in which it stays whole. In rev-vdW-DF2 the lowest of its starts relaxed to 2 Cl*.", "run_times": ["a search for a fragment's poses with the learned potential PET-MAD (66 atoms): 138 s on 16 vCPUs (Intel Xeon).", "relaxations with a learned potential, and not DFT (66 atoms): 5 s on one shared H100.", "rev-vdW-DF2 relaxation of a slab, 3 runs (64 to 66 atoms): 22 to 112 s each on 16 vCPUs (AMD EPYC, Intel Xeon).", "rev-vdW-DF2 single point on a slab, with a search for lower electronic states, 2 runs (64 atoms): 40 to 566 s each on 16 vCPUs (Intel Xeon).", "r²SCAN+rVV10 single point on a slab, with a search for lower electronic states (64 atoms): 60 s on 16 vCPUs (AMD EPYC).", "optB88-vdW single point on a slab, with a search for lower electronic states (64 atoms): 61 s on 16 vCPUs (Intel Xeon).", "RPBE single point on a slab, with a search for lower electronic states (64 atoms): 22 s on 16 vCPUs (Intel Xeon)."]}